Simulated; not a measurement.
{"material": "Ba(110) on B-ended Ta₂B(001) (CuAl₂ structure)", "family": "metal films on borides", "design": {"metal": "Ba(110)", "substrate": "Ta2B(001):B"}, "interface": "Ba(110) on B-ended Ta₂B(001) (CuAl₂ structure)", "metal_structure": "bcc", "model": "A clean film on a clean face, at 0 K. It is strained to a common cell with at least six of its atoms to a layer, and never to a smaller one or a multiple of that, even where the two lattices match, so it usually meets the face at many different sites. The work of adhesion is the work to part them, or twice the metal's surface energy if that is less. The contact angle follows from it by the Young–Dupré equation.", "method": "r²SCAN+rVV10 with PAW at 450 eV, in the DFT code. The learned potential PET-MAD searched for the face's reconstruction and the film's placing, and DFT relaxed the lowest that it found, with the ceramic's lower half held and the film's outer layers rigid. There is no dipole correction. Each material's crystal and surface energy, and an insulator's band edges, were calculated once beforehand, and aren't among this design's timed runs.", "check_against_measurements": {"summary": "The work of adhesion was compared with published wetting, mostly read at second hand (Samsonov 1973, Passerone 2006 and 2007, and others). Nearly all is of liquid drops, whose works were divided by 0.78, the median ratio of the liquids' measured tensions to the calculated surface energies. On 18 pairs, changes were 1.21 J/m² off, against 1.36 for predicting none. All 18 were calculated to wet fully, though 13 were measured at over 90°, perhaps on oxidised faces. Each value is then twice the metal's surface energy, whatever the substrate. With one disputed pair, Cu on TiB₂, the method is no better than predicting no change. The height is unchecked. Those pairs are all on TiB₂, ZrB₂ and HfB₂, so the other borides are unchecked, as are films of Sb, Bi and compounds.", "properties": {"work of adhesion": {"bar": "missed, with an error in a change of 1.21 J/m² where at most 0.45 was allowed, and 55% of signs right where 80% were needed", "least_change_taken_as_resolved": "1.3 J/m²"}}}, "known_limit": "The work to part is the strained film's, while the metal's surface energy is the unstrained one. The contact angle, the cap on the work of adhesion and any interface energy therefore mix the two, and may be biased where the strain changes the film's area by over 5%, as it does in this cell. The size of that bias wasn't calculated.", "warnings": ["This face's ending names its highest atoms, or an ionic crystal's highest cation, which needn't make up its whole outer plane."], "work_of_adhesion_J_per_m2": 0.8, "work_to_part_J_per_m2": 2.14, "work_to_part_before_sides_relax_J_per_m2": 2.24, "work_to_part_by_PET_MAD_J_per_m2": 1.83, "given_back_as_sides_relax_J_per_m2": {"film": 0.05, "ceramic": 0.04}, "contact_angle_degrees": 0, "metal_surface_energy_J_per_m2": 0.4, "ceramic_surface_energy_mean_of_both_faces_J_per_m2": 3.34, "first_layer_above_highest_ceramic_atom_angstrom": 2.33, "first_layer_to_nearest_ceramic_atom": {"Ba–Ta": {"least_angstrom": 3.17, "mean_angstrom": 3.25, "film_atoms": 6, "film_atoms_near_the_least": 6, "near_means_within_angstrom": 0.35}, "Ba–B": {"least_angstrom": 3.12, "mean_angstrom": 3.3, "film_atoms": 6, "film_atoms_near_the_least": 4, "near_means_within_angstrom": 0.35}}, "in_the_top_angstrom_of_a_cell_of_the_bare_face": "2 B and 4 Ta", "area_angstrom2": 100.1, "film_principal_strains": [-0.0015, -0.0586], "angle_as_laid_between_film_shortest_in_plane_bond_and_face_shortest_repeat_degrees": 26.6, "k_mesh": [3, 2, 1], "crystals": ["Ta₂B is indexed in I4/mcm, with a = 5.775 Å, c = 4.853 Å, as DFT relaxed it. It started from the Crystallography Open Database's entry 1511330, which PET-MAD relaxed first."], "structure_relaxed_by_PET_MAD": {"cell_angstrom": [[5.775, 5.775, 0.0], [-11.55, 5.775, 0.0], [0.0, 0.0, 32.202]], "elements": ["Ta", "Ta", "Ta", "Ta", "Ta", "Ta", "Ta", "Ta", "Ta", "Ta", "Ta", "Ta", "B", "B", "B", "B", "B", "B", "Ta", "Ta", "Ta", "Ta", "Ta", "Ta", "Ta", "Ta", "Ta", "Ta", "Ta", "Ta", "B", "B", "B", "B", "B", "B", "Ta", "Ta", "Ta", "Ta", "Ta", "Ta", "Ta", "Ta", "Ta", "Ta", "Ta", "Ta", "B", "B", "B", "B", "B", "B", "Ta", "Ta", "Ta", "Ta", "Ta", "Ta", "Ta", "Ta", "Ta", "Ta", "Ta", "Ta", "B", "B", "B", "B", "B", "B", "Ba", "Ba", "Ba", "Ba", "Ba", "Ba", "Ba", "Ba", "Ba", "Ba", "Ba", "Ba", "Ba", "Ba", "Ba", "Ba", "Ba", "Ba", "Ba", "Ba", "Ba", "Ba", "Ba", "Ba"], "positions_angstrom": [[-0.946, 7.709, 5.5], [-6.721, 7.709, 5.5], [-0.946, 1.934, 5.5], [-4.828, 9.617, 5.5], [0.947, 3.842, 5.5], [-4.828, 3.842, 5.5], [-3.841, 6.723, 5.5], [-9.616, 6.723, 5.5], [1.934, 6.723, 5.5], [-7.709, 4.83, 5.501], [3.841, 4.83, 5.501], [-1.934, 4.83, 5.501], [-2.887, 8.663, 6.632], [2.888, 2.888, 6.632], [-2.887, 2.888, 6.632], [-5.775, 5.776, 6.638], [0.0, 0.001, 6.638], [0.0, 5.776, 6.638], [-3.855, 10.583, 7.89], [1.92, 4.808, 7.89], [-3.855, 4.808, 7.89], [-6.743, 3.856, 7.889], [-6.743, 9.631, 7.889], [-0.968, 3.856, 7.889], [-1.92, 6.743, 7.889], [-7.695, 6.743, 7.889], [-1.92, 0.968, 7.889], [-4.807, 7.696, 7.89], [0.968, 1.92, 7.89], [0.968, 7.696, 7.89], [-5.775, 5.775, 9.082], [0.0, 0.0, 9.082], [-0.0, 5.775, 9.082], [-2.888, 8.663, 9.082], [2.888, 2.888, 9.082], [-2.888, 2.888, 9.082], [-0.973, 7.693, 10.346], [-6.745, 7.695, 10.341], [-0.972, 1.916, 10.336], [-4.803, 9.635, 10.343], [0.971, 3.863, 10.336], [-4.807, 3.859, 10.34], [-3.868, 6.758, 10.354], [-9.636, 6.748, 10.341], [1.908, 6.754, 10.351], [-7.684, 4.796, 10.354], [3.865, 4.799, 10.351], [-1.916, 4.806, 10.342], [-2.887, 8.663, 11.662], [-8.659, 8.668, 11.643], [-2.892, 2.884, 11.643], [-5.776, 5.776, 11.653], [-0.003, -0.007, 11.648], [0.002, 5.783, 11.652], [-3.873, 10.567, 12.775], [1.885, 4.774, 12.769], [-3.874, 4.789, 12.756], [-6.769, 3.884, 12.862], [-6.767, 9.65, 12.844], [-1.01, 3.898, 12.791], [-1.907, 6.76, 12.78], [-7.68, 6.761, 12.757], [-1.887, 1.002, 12.764], [-4.782, 7.668, 12.864], [1.007, 1.879, 12.791], [0.991, 7.676, 12.845], [-5.775, 5.774, 13.534], [-0.011, 0.015, 13.577], [0.011, 5.758, 13.579], [-2.888, 8.665, 13.547], [2.868, 2.893, 13.573], [-2.869, 2.881, 13.57], [-8.648, 11.59, 15.748], [-4.479, 10.029, 15.853], [-12.846, 13.093, 15.858], [-5.746, 14.473, 15.761], [-1.593, 12.858, 15.826], [-9.95, 16.035, 15.832], [-9.218, 13.905, 19.575], [-5.329, 12.093, 19.597], [-1.464, 10.119, 19.596], [-12.1, 11.018, 19.611], [-8.216, 9.207, 19.565], [-4.375, 7.236, 19.598], [-8.789, 11.553, 23.16], [-4.939, 9.628, 23.16], [-12.639, 13.478, 23.16], [-5.901, 14.441, 23.16], [-2.051, 12.516, 23.16], [-9.752, 16.366, 23.16], [-9.27, 13.96, 26.702], [-5.42, 12.034, 26.702], [-1.57, 10.109, 26.702], [-12.158, 11.072, 26.702], [-8.308, 9.147, 26.702], [-4.458, 7.222, 26.702]]}, "structure_relaxed_by_DFT": {"cell_angstrom": [[5.775, 5.775, 0.0], [-11.55, 5.775, 0.0], [0.0, 0.0, 32.202]], "elements": ["Ta", "Ta", "Ta", "Ta", "Ta", "Ta", "Ta", "Ta", "Ta", "Ta", "Ta", "Ta", "B", "B", "B", "B", "B", "B", "Ta", "Ta", "Ta", "Ta", "Ta", "Ta", "Ta", "Ta", "Ta", "Ta", "Ta", "Ta", "B", "B", "B", "B", "B", "B", "Ta", "Ta", "Ta", "Ta", "Ta", "Ta", "Ta", "Ta", "Ta", "Ta", "Ta", "Ta", "B", "B", "B", "B", "B", "B", "Ta", "Ta", "Ta", "Ta", "Ta", "Ta", "Ta", "Ta", "Ta", "Ta", "Ta", "Ta", "B", "B", "B", "B", "B", "B", "Ba", "Ba", "Ba", "Ba", "Ba", "Ba", "Ba", "Ba", "Ba", "Ba", "Ba", "Ba", "Ba", "Ba", "Ba", "Ba", "Ba", "Ba", "Ba", "Ba", "Ba", "Ba", "Ba", "Ba"], "positions_angstrom": [[-0.946, 7.709, 5.5], [-6.721, 7.709, 5.5], [-0.946, 1.934, 5.5], [-4.828, 9.617, 5.5], [0.947, 3.842, 5.5], [-4.828, 3.842, 5.5], [-3.841, 6.723, 5.5], [-9.616, 6.723, 5.5], [1.934, 6.723, 5.5], [-7.709, 4.83, 5.501], [3.841, 4.83, 5.501], [-1.934, 4.83, 5.501], [-2.887, 8.663, 6.632], [2.888, 2.888, 6.632], [-2.887, 2.888, 6.632], [-5.775, 5.776, 6.638], [0.0, 0.001, 6.638], [0.0, 5.776, 6.638], [-3.855, 10.583, 7.89], [1.92, 4.808, 7.89], [-3.855, 4.808, 7.89], [-6.743, 3.856, 7.889], [-6.743, 9.631, 7.889], [-0.968, 3.856, 7.889], [-1.92, 6.743, 7.889], [-7.695, 6.743, 7.889], [-1.92, 0.968, 7.889], [-4.807, 7.696, 7.89], [0.968, 1.92, 7.89], [0.968, 7.696, 7.89], [-5.775, 5.775, 9.082], [0.0, 0.0, 9.082], [0.0, 5.775, 9.082], [-2.888, 8.663, 9.082], [2.888, 2.888, 9.082], [-2.888, 2.888, 9.082], [-0.965, 7.696, 10.312], [-6.738, 7.702, 10.306], [-0.966, 1.92, 10.303], [-4.812, 9.628, 10.311], [0.965, 3.856, 10.304], [-4.814, 3.848, 10.307], [-3.855, 6.742, 10.311], [-9.63, 6.742, 10.306], [1.918, 6.742, 10.313], [-7.697, 4.809, 10.31], [3.854, 4.808, 10.312], [-1.922, 4.809, 10.306], [-2.888, 8.662, 11.561], [-8.664, 8.67, 11.556], [-2.89, 2.881, 11.557], [-5.776, 5.775, 11.556], [-0.005, -0.005, 11.561], [0.003, 5.78, 11.564], [-3.853, 10.584, 12.706], [1.911, 4.8, 12.706], [-3.858, 4.805, 12.685], [-6.749, 3.858, 12.761], [-6.753, 9.635, 12.762], [-0.975, 3.86, 12.714], [-1.926, 6.741, 12.709], [-7.697, 6.744, 12.684], [-1.914, 0.974, 12.7], [-4.805, 7.693, 12.763], [0.972, 1.914, 12.714], [0.974, 7.69, 12.763], [-5.777, 5.776, 13.411], [-0.008, 0.009, 13.461], [0.005, 5.765, 13.469], [-2.89, 8.663, 13.432], [2.876, 2.892, 13.464], [-2.88, 2.882, 13.464], [-8.655, 11.601, 15.73], [-4.529, 9.991, 15.844], [-12.808, 13.142, 15.852], [-5.748, 14.48, 15.74], [-1.649, 12.816, 15.825], [-9.901, 16.088, 15.83], [-9.267, 13.894, 19.598], [-5.343, 12.1, 19.617], [-1.503, 10.121, 19.61], [-12.156, 11.004, 19.625], [-8.232, 9.209, 19.593], [-4.405, 7.24, 19.608], [-8.767, 11.552, 23.187], [-4.917, 9.627, 23.187], [-12.617, 13.477, 23.187], [-5.879, 14.44, 23.187], [-2.029, 12.515, 23.187], [-9.729, 16.365, 23.187], [-9.248, 13.958, 26.728], [-5.398, 12.034, 26.728], [-1.548, 10.108, 26.728], [-12.136, 11.071, 26.728], [-8.285, 9.146, 26.728], [-4.435, 7.221, 26.728]]}, "work_of_adhesion_is_capped": "The calculated work to part is larger than the metal's own work of cohesion, so the work of adhesion is the latter. The work to part is the interface's, and a margin of under about 0.1 J/m² doesn't settle which would break first.", "run_times": ["search of a film's placings with PET-MAD (96 atoms): 54 s on 16 vCPUs (AMD EPYC).", "r²SCAN+rVV10 relaxation of a slab, 5 runs (24 to 96 atoms): 25 to 153 s each on 16 vCPUs (AMD EPYC)."]}